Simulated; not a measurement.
{"formula": "AgMn3(H2AsO4)(AsO4)2", "space_group": "C2/c", "property": "orbital make-up of the electronic states", "method": {"name": "r²SCAN+U (U = 1.7 eV on Mn), with Löwdin's projections of the states", "program": "our DFT code", "known_error": "In our tests on eleven compounds of Cr to Ni, VASP's U, which acts on other orbitals than our DFT code's, gave the d states 1 to 9 points more of the valence edge, in one made the lowest empty state another band's, and moved the d states' centre up by up to 0.4 eV and the anion's p down by up to 0.6 in the five where those were compared, while another choice of orbitals often changes a share by 10 to 60% of itself."}, "notes": ["Our DFT code projects the states on free atoms' orbitals, made orthogonal by Löwdin's method, and our own script averages over energy, so counts and shares are approximate.", "A shell's centre is the mean energy of the middle 80% of its filled states, over all its element's atoms, and its marks are the means around their 10% and 90% points. Its count includes its share of the bonds, so a formally empty shell has one too.", "Energies are from the valence-band top, and states are counted down to −12 eV, or −17 for As 4s. A shell may have gaps between its marks, so its centre is a mean and needn't be a level. Weight in a distant band can pull a mark far out, and the centre too.", "The U lowers the filled states of the shell that it acts on and raises the empty ones, so these figures depend on its size.", "The shares of the highest filled and the lowest empty state are means over any states that are degenerate with them. Those within 0.3 eV can differ, since a flatter band nearby can outweigh that state.", "The remaining notes are on the crystal's structure and ground state.", "In our tests on oxides of divalent Mn or Ni, the gap in r²SCAN with a U was mostly too narrow, by up to 1.8 eV.", "r²SCAN+U can choose the wrong magnetic order, or give one to a crystal that really has none."], "caution": "Some of these results are doubtful; see the notes after them.", "values": {"filled_shells": {"Ag 4d": {"electrons_per_atom": 9.9, "centre_eV": -1.91, "lower_mark_eV": -3.6, "upper_mark_eV": -0.8}, "Mn 3d": {"electrons_per_atom": 5.2, "centre_eV": -2.29, "lower_mark_eV": -4.9, "upper_mark_eV": -0.5}, "H 1s": {"electrons_per_atom": 0.4, "centre_eV": -8.77, "lower_mark_eV": -11.1, "upper_mark_eV": -5.6}, "As 4s": {"electrons_per_atom": 0.5, "centre_eV": -10.17, "lower_mark_eV": -11.2, "upper_mark_eV": -7.7}, "As 4p": {"electrons_per_atom": 1.2, "centre_eV": -6.26, "lower_mark_eV": -8.0, "upper_mark_eV": -3.6}, "O 2p": {"electrons_per_atom": 5.1, "centre_eV": -4.15, "lower_mark_eV": -7.7, "upper_mark_eV": -1.7}}, "shares_within_0.3_eV_of_the_valence_band_top_percent": {"Mn 3d": 45, "O 2p": 40, "Ag 4d": 11, "As 4p": 1, "the rest": 3}, "shares_within_0.3_eV_of_the_conduction_band_bottom_percent": {"As 4s": 13, "O 2p": 12, "H 1s": 3, "Ag 4d": 1, "the rest": 70}, "shares_of_the_highest_filled_state_percent": {"Mn 3d": 46, "O 2p": 43, "Ag 4d": 8, "As 4p": 1, "the rest": 3}, "shares_of_the_lowest_empty_state_percent": {"As 4s": 13, "O 2p": 9, "H 1s": 3, "Ag 4d": 1, "the rest": 73}}, "structure": {"cell": {"a": 12.411, "b": 12.693, "c": 6.916, "beta": 113.56}, "sites": [["Ag", "4e", 0, 0.0039, 0.25], ["Mn", "4e", 0, 0.712, 0.25], ["Mn", "8f", 0.1999, 0.1584, 0.6114], ["H", "8f", 0.1133, 0.4834, 0.2973], ["As", "4e", 0, 0.3183, 0.25], ["As", "8f", 0.2209, 0.1174, 0.1144], ["O", "8f", 0.0341, 0.247, 0.4697], ["O", "8f", 0.1145, 0.4002, 0.2692], ["O", "8f", 0.1357, 0.4093, 0.835], ["O", "8f", 0.1496, 0.0013, 0.0999], ["O", "8f", 0.1523, 0.1776, 0.8778], ["O", "8f", 0.2113, 0.1902, 0.311]], "relaxed_in": "r²SCAN+U (U = 1.7 eV on Mn)", "starting_structure": "a measured one from the Crystallography Open Database"}, "ground_state": {"method": "r²SCAN+U", "program": "our DFT code", "energy_above_hull_meV_per_atom": 0, "magnetic_order": "antiferromagnetic", "kind_of_order_is_decided_in_this_method": false}, "notes_on_the_results": {"notes": ["What a shell has below the lowest energy that is counted, as in the 2s bands of N, O and F, is left out, so its count can be short. That limit may run through a band here, so the marks and centres of H 1s may depend on it.", "The rest of the states lies in shells that aren't named, such as most elements' outer s, or in no orbital, as between the atoms. At the conduction-band bottom it is so large that the named shells are a poor description. Most metals' empty p shells aren't projected on, so their neighbours' counts and shares take in part of that weight.", "The remaining notes are on the crystal's structure and ground state.", "The magnetic order is undecided, since the lowest states are too close to rank with confidence.", "The gap depends on the order: in r²SCAN+U and on the same k-points, another state, with a net moment of 5.0 μB per formula unit, has a gap that is 0.14 eV narrower."]}, "run_times": {"this_property": ["Our DFT code, r²SCAN+U single point with density of states (42 atoms, 36 k-points, 441-point k-mesh for the density of states, spin-polarised): 14 min on 16 vCPUs (AMD EPYC)."]}}